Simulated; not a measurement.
{"property": "the formation energy and dipole of a step, from a vicinal face", "crystal": "bcc Ta", "terrace": "(110)", "step": "the step along [001]", "vicinal_face": "(310)", "PBEsol_sizes_ang": {"terraces' width": 4.64, "step's period": 3.28, "step's height": 2.32}, "series": ["The step along [001] on Ta(110), by the terraces' width", "The step along [001] between (110) terraces, on the (310) faces of bcc crystals, by the crystal"], "method": "Plane-wave PAW DFT in VASP 6.6.1, in r²SCAN+rVV10, PBEsol, RPBE and LDA, with the dataset Ta_pv (made for PBE), a cutoff of 400 eV and 0.3 eV of first-order Methfessel–Paxton smearing, from which the energies are extrapolated to none. In rVV10, b is 11.95. PBEsol relaxed the atoms, keeping their symmetry, until no force passed 0.008 eV/Å, with rough real-space projectors and 45 k-points in the whole zone. Each method's energy is a single point on that structure, stretched to the method's own bulk lattice, on 231 k-points in PBEsol and as dense a mesh in the others. Each slab's energy includes a small correction for the truncation of its Ewald sum. The runs have no spin. There is no spin–orbit, zero-point or thermal term. No reconstruction was tried, though some real faces and edges have one.", "definitions": "A vicinal face is a regular staircase of terraces and steps, each one layer high. The step's energy is the face's energy less that of its terraces, for each period or length of step, so it includes the steps' interaction at this spacing. The terraces' part is read from a straight line through the energies of relaxed flat slabs of 3 to 11 layers, whose single points have 1392 k-points, at as many Ta atoms for the area projected on the terrace. That fit, and the mean that gives the terrace's work function, weight the thicker slabs more. The dipole is the fall in the work function from the flat terrace's, times the face's area for each period of step and the vacuum's permittivity, and is positive with its positive end outward. Each slab was cut from the bulk crystal with a centre of inversion, so that its two faces are alike, and no atom is held. Lengths are in Å, and atoms are listed from the outermost in. Neighbours are those within 3.41 Å as cut. An atom's move and the mean change in its distances to them are from the slab as cut. Its d centre is the mean energy of its filled d states, relative to the Fermi level.", "known_errors": "This method missed our check against 13 measured step energies, some of which are free energies at high temperature. r²SCAN+rVV10's median error was 17% (PBEsol 11%, LDA 14%, RPBE 41%), within our mark of 20%, but only 61% of clearly different pairs came in the right order, where we asked for 80%. Its eight values on Cu, Ag, Pt and Pb were all within 20%, and two on TiN(100) within 31%. On Nb(110) it was five times the measured value, whose surface probably held oxygen. Its dipoles were 28% under the measured one on Cu(111), and 76% under on Pt(111). In PBEsol tests, steps' energies on Cu(111), Cu(100), Ru(0001), Mo(110) and Ir(111) stayed within ±1.5% in slabs 16 to 24 Å thick. Al's were up to 17% higher at 18 Å than at 24 Å with a denser k-mesh and wider smearing, and their dipoles were up to 3.5 times as large, or of the other sign. From 24 to 36 Å, four of Al's then stayed within ±3%, though their dipoles still moved by 10 to 28%. One on Ir(110) varied by ±9% from 18 to 30 Å, one on Pb(100) by ±10% from 18 to 24 Å, and one on Pb(111) by ±13% from 18 to 36 Å. On wide terraces of Cu and Ag, a k-mesh 1.7 times as dense each way moved them by 1 to 3%. Relaxing in each method moved those on Cu, Ru, Mo and TiN(100) by at most 0.5%. None of 13 steps found a lower structure when shaken in a cell twice as long.", "step_energy_meV_per_period": {"r²SCAN+rVV10": 503, "PBEsol": 517, "RPBE": 414, "LDA": 549}, "step_energy_meV_per_ang": {"r²SCAN+rVV10": 152.4, "PBEsol": 157.4, "RPBE": 124.1, "LDA": 168.4}, "agreement": "The methods agree on its sign, and their range is 27% of their mean.", "changes_in_PBEsol's_energy_per_period_in_numerical_checks": {"a slab about 13 Å thick in place of 18": "+12 meV (2%)", "a k-mesh about 1.25 times as coarse each way": "-1 meV (0%)", "the two flat slabs of the nearest thicknesses in place of the line through all": "+5 meV (1%)"}, "trial_with_spin": "In r²SCAN+rVV10, on the relaxation's k-mesh and begun with 1 μB on each transition-metal atom, the thinner slab kept no moment over 0.05 μB.", "vicinal_face's_surface_energy_J_per_m2": {"r²SCAN+rVV10": 2.982, "PBEsol": 2.804, "RPBE": 2.365, "LDA": 2.891}, "vicinal_face's_work_function_eV": {"r²SCAN+rVV10": 3.94, "PBEsol": 3.92, "RPBE": 3.68, "LDA": 4.11}, "step_dipole_debye_per_period": {"r²SCAN+rVV10": 0.466, "PBEsol": 0.42, "RPBE": 0.441, "LDA": 0.393}, "change_in_PBEsol's_dipole_on_the_thinner_slab": "+0.009 debye (2%)", "in_PBEsol": {"missing_neighbours_per_period_beyond_the_terraces'": 2.0, "estimate_from_the_terrace's_energy_and_square_roots_of_neighbour_counts_meV_per_period": 671, "fall_in_the_step's_energy_by_relaxation_meV_per_period": 231, "slab": {"face": "(310)", "atoms": {"Ta": 16}, "thickness_in_the_terrace's_layers": 8.0, "cell_ang": [[3.282, 0.0, 0.0], [1.641, 5.19, 0.0], [0.0, 0.0, 27.6]], "upper_face's_atoms_that_lack_neighbours": ["Ta at 2.46 0.07 21.36; 8 neighbours; moved by +0.00 +0.07 -0.23; bonds -3.4%; d centre -1.54 eV", "Ta at 2.46 3.17 20.57; 11 neighbours; moved by +0.00 +0.06 +0.02; bonds -0.6%; d centre -1.69 eV", "Ta at 0.82 1.03 19.50; 13 neighbours; moved by +0.00 -0.01 +0.00; bonds -0.8%; d centre -1.85 eV"]}}, "terrace's_surface_energy_J_per_m2": {"r²SCAN+rVV10": 2.811, "PBEsol": 2.591, "RPBE": 2.223, "LDA": 2.647}, "terrace's_work_function_eV": {"r²SCAN+rVV10": 4.96, "PBEsol": 4.85, "RPBE": 4.62, "LDA": 4.99}, "bulk_lattices_ang": {"r²SCAN+rVV10": {"a": 3.303}, "PBEsol": {"a": 3.282}, "RPBE": {"a": 3.339}, "LDA": {"a": 3.259}}, "run_times": ["r²SCAN+rVV10 fit of a bulk lattice, in VASP (1 atoms): 131 s on 16 vCPUs (AMD EPYC).", "PBEsol fit of a bulk lattice, in VASP (1 atoms): 31 s on 16 vCPUs (AMD EPYC).", "RPBE fit of a bulk lattice, in VASP (1 atoms): 37 s on 16 vCPUs (AMD EPYC).", "LDA fit of a bulk lattice, in VASP (1 atoms): 33 s on 16 vCPUs (AMD EPYC).", "PBEsol relaxation of a slab, in VASP, 11 runs (3 to 16 atoms): 57 to 1,126 s each on 16 vCPUs (AMD EPYC, Intel Xeon).", "r²SCAN+rVV10 single point of a slab, in VASP, 11 runs (3 to 16 atoms): 179 to 3,270 s each on 16 vCPUs (AMD EPYC).", "PBEsol single point of a slab, in VASP, 12 runs (3 to 16 atoms): 73 to 1,228 s each on 16 vCPUs (AMD EPYC, Intel Xeon).", "RPBE single point of a slab, in VASP, 10 runs (3 to 16 atoms): 98 to 1,059 s each on 16 vCPUs (AMD EPYC, Intel Xeon).", "LDA single point of a slab, in VASP, 10 runs (3 to 16 atoms): 97 to 826 s each on 16 vCPUs (AMD EPYC)."]}